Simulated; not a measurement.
{"formula": "Bi2PdO4", "space_group": "P4/ncc", "property": "Seebeck coefficient against doping and temperature", "of": {"carriers": "electrons"}, "method": {"name": "Boltzmann equation at a constant relaxation time, on r²SCAN's bands with spin–orbit coupling", "program": "The DFT code and BoltzTraP2 26.3.1", "known_error": "In our tests on 18 doped crystals with gaps under 1 eV in r²SCAN, it missed 76 measured coefficients by 24 μV/K in the median, and nine in ten by under 100. Our checks add no k-points between the lines that a note describes, so a value can occasionally be off by several times what they show, above all where many bands cross near an edge, as in a supercell."}, "notes": ["Each mass is that of one parabolic band with as many electrons and the same conductivity or Seebeck coefficient. Those are of the electrons alone, and count the undoped crystal's own among them.", "The values without an axis are for grains of all orientations side by side.", "While one sign of carrier conducts, the coefficient depends on how the relaxation time changes with energy, and not on its length. The second set of values has scattering in proportion to the density of states, which in doped crystals missed measurements by more, nearly always falling short, and sometimes had the wrong sign.", "The highest power factor is sought among the dopings of 10¹⁷ to 10²¹ per cm³ that give the coefficient the carriers' own sign, and leave the Fermi level within 0.5 eV of the gap.", "Doping only moves the Fermi level in the static crystal's bands, which is crude at 10²¹ per cm³. Phonon drag and polarons are left out, and whether the crystal can be so doped or so heated isn't calculated."], "caution": "Some of these results are doubtful; see the notes after them.", "values": {"net_doping_per_cm3": [1e+18, 1e+19, 1e+20, 1e+21], "seebeck_coefficient_microvolt_per_K": {"300 K": [-181, -313, -145, -37], "600 K": [8, -44, -191, -71], "900 K": [7, -6, -109, -98]}, "seebeck_coefficient_with_scattering_by_density_of_states_microvolt_per_K": {"300 K": [-373, -280, -112, -18], "600 K": [-144, -166, -166, -38], "900 K": [-64, -73, -124, -56]}, "seebeck_coefficient_by_axis_microvolt_per_K": {"a": {"300 K": [-454, -325, -144, -37], "600 K": [-305, -299, -216, -72], "900 K": [-263, -261, -233, -100]}, "c": {"300 K": [161, -282, -148, -36], "600 K": [239, 195, -132, -70], "900 K": [195, 186, 66, -92]}}, "conductivity_over_relaxation_time_1e18_per_ohm_m_s": {"300 K": [0.074, 0.33, 3.2, 31], "600 K": [1.4, 1.5, 3.5, 30], "900 K": [4.7, 4.7, 5.6, 29]}, "conductivity_over_relaxation_time_by_axis_1e18_per_ohm_m_s": {"a": {"300 K": [0.062, 0.35, 3.5, 33], "600 K": [0.92, 1.1, 3.7, 33], "900 K": [2.9, 3.0, 4.9, 32]}, "c": {"300 K": [0.098, 0.27, 2.6, 26], "600 K": [2.5, 2.3, 3.1, 26], "900 K": [8.3, 8.1, 7.0, 24]}}, "undoped_seebeck_coefficient_microvolt_per_K": {"300 K": 6, "600 K": 14, "900 K": 8}, "undoped_seebeck_coefficient_with_scattering_by_density_of_states_microvolt_per_K": {"300 K": -341, "600 K": -141, "900 K": -63}, "undoped_seebeck_coefficient_by_axis_microvolt_per_K": {"a": {"300 K": -464, "600 K": -305, "900 K": -263}, "c": {"300 K": 357, "600 K": 244, "900 K": 196}}, "undoped_conductivity_over_relaxation_time_1e18_per_ohm_m_s": {"300 K": 0.064, "600 K": 1.4, "900 K": 4.7}, "undoped_conductivity_over_relaxation_time_by_axis_1e18_per_ohm_m_s": {"a": {"300 K": 0.041, "600 K": 0.9, "900 K": 2.9}, "c": {"300 K": 0.11, "600 K": 2.5, "900 K": 8.3}}, "undoped_carriers_of_each_sign_per_cm3": {"300 K": 1.1e+18, "600 K": 2.5e+19, "900 K": 8.2e+19}, "fermi_level_above_the_conduction_band_bottom_eV": {"300 K": [-0.08, -0.03, 0.05, 0.29], "600 K": [-0.07, -0.06, 0.02, 0.28], "900 K": [-0.05, -0.05, 0.0, 0.26]}, "conductivity_mass_in_electron_masses": {"300 K": [0.88, 0.88, 0.88, 0.91], "600 K": [0.88, 0.88, 0.88, 0.93], "900 K": [0.9, 0.9, 0.9, 0.97]}, "seebeck_mass_in_electron_masses": {"300 K": [1.2, 1.2, 1.2, 1.2], "600 K": [1.2, 1.2, 1.2, 1.2], "900 K": [1.2, 1.2, 1.2, 1.2]}, "highest_power_factor_over_relaxation_time_1e10_W_per_m_K2_s": {"300 K": 6.8, "600 K": 19, "900 K": 30}, "doping_at_that_power_factor_per_cm3": {"300 K": 1e+20, "600 K": 4e+20, "900 K": 7e+20}, "seebeck_coefficient_at_that_power_factor_microvolt_per_K": {"300 K": -124, "600 K": -125, "900 K": -122}, "gap_of_these_bands_eV": 0.24}, "structure": {"origin_choice": 2, "cell": {"a": 8.654, "c": 5.948}, "sites": [["Bi", "8f", 0.0787, 0.9213, 0.25], ["Pd", "4c", 0.25, 0.25, 0.0811], ["O", "16g", 0.0432, 0.1406, 0.0879]], "relaxed_in": "r²SCAN", "starting_structure": "a measured one from the Crystallography Open Database"}, "ground_state": {"method": "r²SCAN", "program": "dft", "energy_above_hull_meV_per_atom": 0, "magnetic_order": "none"}, "notes_on_the_results": {"notes": ["The undoped crystal's own electrons and holes change the coefficient by 10 μV/K or more up to 10¹⁹ per cm³ at 300 K, up to 10²⁰ at 600 K and up to 10²⁰ at 900 K, and the second set's often at heavier doping and lower temperature too. Those values, of which some even have their sign reversed, hang on the gap, and on giving electrons and holes the same relaxation time. r²SCAN usually makes a gap too narrow. HSE06 gives these bands a gap of 1.43 eV.", "The bands have a gap of 0.24 eV, against a gap of 0.26 eV without spin–orbit coupling.", "Within 0.3 eV of their bottom, the conduction bands have minima at a point near k = (0, 0, 0.43) (2 valleys). Here k is in the reciprocal axes of the conventional cell. Valleys with a barrier of under 15 meV between them count as one. Where two bands cross, the interpolation can make the crossing look like a valley.", "The sums count the calculated bands' states within 1.2 eV of the band edges, with BoltzTraP2's limit on the Fermi function's argument (fd._FD_XMAX) set to 60. For the second set, our script finds the mean squared velocity at each energy in bins of 0.005 meV, on up to eight randomly shifted k-meshes.", "BoltzTraP2 interpolated the bands from 372 k-points that symmetry leaves distinct, and misses further points near the edges by about 1 meV. The crystal's lattice planes lie up to 8.7 Å apart, so each k-point near a band edge was put on a line of 12 across the zone, at right angles to those planes. As a check, the sums were repeated with lines of half as many, and on a coarser mesh of the interpolated bands, each time with other random shifts. That changes the given tables of Seebeck coefficients and conductivities by 1% or less, with a coefficient's size taken as at least 86 μV/K and at most 500.", "The undoped values hang on the gap, and the coefficient above all on the assumption that electrons and holes have the same relaxation time. At 300, 600 and 900 K the two sets disagree even in its sign, so the bands alone don't settle it.", "The remaining notes are on the crystal's structure and ground state.", "The ground state's band edges weren't searched for again with spin–orbit coupling, so its gap with that may be too wide.", "In r²SCAN, a gap as narrow as this crystal's is often half the real one, or less."]}, "run_times": {"this_property": ["r²SCAN+SOC single point with band energies, 3 runs (28 atoms, 54 k-points): from 55 s (bands at 18 k-points) to 2.8 min (bands at 139 k-points) on 16 vCPUs (AMD EPYC), summing to 5.2 min.", "r²SCAN+SOC single point with band energies, 2 runs (28 atoms, 54 k-points, bands at 84 k-points): 3.5 to 3.6 min each on 16 vCPUs (Intel Xeon).", "BoltzTraP2, band interpolation and Boltzmann transport, 3 runs (28 atoms, 9 bands): from 18 s (291 irreducible k-points) to 47 s (372 irreducible k-points) on 4 vCPUs (AMD EPYC), summing to 83 s.", "BoltzTraP2, band interpolation and search for valleys (28 atoms, 9 bands, 210 irreducible k-points): 3 s on 4 vCPUs (AMD EPYC).", "Together these used 3.4 vCPU-hours."]}}